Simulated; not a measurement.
{"formula": "Sr3LaCo2O8", "space_group": "Cm", "property": "electronic permittivity and Born charges", "method": {"name": "HSE06 perturbation theory, with the ions held, on the structure from r²SCAN+U (U = 2.3 eV on Co)", "program": "dft", "known_error": "In our tests of HSE06 on 15 magnetic insulators, beside four in which it gave no value or didn't finish, the electronic permittivity was typically 6% from the measured one, and no crystal's mean error was much over 10%, except in two compounds of Eu, whose values were 20 and 51% too high."}, "notes": ["The remaining notes are on the crystal's structure and ground state.", "The crystal's structure is within 0.1 Å of space group Amm2.", "In our tests on oxides, the gap in r²SCAN with a U missed measured ones by 0.5 eV on average, and was about as often too wide as too narrow.", "r²SCAN+U can choose the wrong magnetic order, or give one to a crystal that really has none.", "With a U, an order of the d orbitals can distort a crystal far more than it really does."], "caution": "Some of these results are doubtful; see the notes after them.", "structure": {"cell": {"a": 12.52, "b": 5.41, "c": 5.368, "beta": 90.03}, "sites": [["Sr", "2a", 0, 0, 0], ["Sr", "2a", 0.2135, 0, 0.4996], ["Sr", "2a", 0.4974, 0, 0.4985], ["La", "2a", 0.7159, 0, 0.9978], ["Co", "2a", 0.3586, 0, 0.9995], ["Co", "2a", 0.8585, 0, 0.4996], ["O", "2a", 0.0116, 0, 0.4974], ["O", "2a", 0.1946, 0, 0.9984], ["O", "2a", 0.5277, 0, 0], ["O", "2a", 0.6997, 0, 0.5016], ["O", "4b", 0.3541, 0.256, 0.2484], ["O", "4b", 0.3556, 0.2558, 0.7499]], "relaxed_in": "r²SCAN+U (U = 2.3 eV on Co)", "starting_structure": "a calculated one from the Materials Project"}, "values": {"electronic_permittivity": null, "refractive_index": null, "principal_refractive_indices": null, "birefringence": null, "reflectance_below_the_gap": null, "electronic_polarisability_Å3_per_formula_unit": null, "electronic_permittivity_tensor": null, "born_charges_e": null}, "ground_state": {"method": "r²SCAN+U", "program": "dft", "energy_above_hull_meV_per_atom": 0, "magnetic_order": "antiferromagnetic", "kind_of_order_is_decided_in_this_method": false}, "notes_on_the_results": {"notes": ["No permittivity is given. In HSE06 this magnet came out with no gap, or almost none. Its states weren't searched in that functional, so that needn't be the lowest.", "The remaining notes are on the crystal's structure and ground state.", "The crystal's relaxation began in space group Amm2 with 14 atoms in the primitive cell, and didn't keep that symmetry."]}, "run_times": {"this_property": ["HSE06 single point (28 atoms, 24 k-points, spin-polarised): 59 min on 16 vCPUs (Intel Xeon)."]}}